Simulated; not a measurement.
{"fragment": "(CH3)3CN", "formula": "C4H9N", "covered_by": "N*, 9 in the cell, or 7.3 a nm²", "face": "tetragonal MoSi₂(112)", "about": "Part of a network of reactions for the thermal atomic layer deposition of MoSi2 on itself. The slab was cut from the crystal at rev-vdW-DF2's lattice (a = 3.215, c = 7.867 Å), and is 8.3 Å thick, with its lowest 57% of atoms held and Si outermost. In rev-vdW-DF2 it had the lowest surface energy of 19 endings of 9 low-index faces that aren't polar, each in its smallest cell, at chemical potentials midway between those of the film's equilibria with its two neighbouring solids. In rev-vdW-DF2's tests of this slab with Cl, CO and an adatom, a finer k-mesh than the energies' moved an energy of adsorption by up to 0.02 eV (1.8%), a wider cell (where the site was the same) by 0.03 eV (2.3%), and more held layers by 0.09 eV (7.4%), where the percentages are of those energies' mean size. Its outer atoms shift off their symmetric places, in patterns that lie within 0.02 eV a cell of one another. The film is taken to be this form of the crystal, though it may grow in another, or be amorphous.", "method": "Plane-wave PAW DFT in our DFT code. rev-vdW-DF2 made the structures and vibrations, from starts that learned potentials proposed, and r²SCAN+rVV10, optB88-vdW and RPBE are single points on those structures. optB88-vdW is close kin to rev-vdW-DF2, so their agreement shows little. RPBE has no dispersion, so it binds large fragments too weakly, to the slab and to each other. A star marks what is adsorbed. Energies are electronic, with no zero-point energy unless they say so. PET-MAD ran with D3 dispersion. The slab is Mo24Si60, with its lowest 48 atoms held, in a cell of 1.24 nm² by 27.5 Å, with a dipole correction. Its k-mesh is 2×2 shifted for structures and 3×3 for energies, which are extrapolated from a Gaussian smearing of 0.2 eV. Each energy had a search for lower electronic states. rev-vdW-DF2's also tested for a magnet, and the other methods have spin only where it found one. In a bond or a structure the slab's atoms are marked (s) and the layer's (l), and z is from the slab's highest atom under the layer alone. Atoms count as bonded within 1.22 times the sum of their covalent radii plus 0.1 Å, and hollows of different stacking aren't told apart. Wavenumbers are with the slab held still, so by the reduced mass the stretch of a bond to one of its atoms is too low, by up to about half where that atom is much the lighter. The layer is held still too, so the stretch of a heavy atom's bond to one of its light atoms can be several times too low. The layer's copies are spectators, and whatever the equation names is added to them. Every structure has that same count, which stay whole on the slab but are arranged anew, and its energy is taken against the layer alone, as its own search arranged it, which needn't be the lowest way. What is added can squeeze the spectators into the rest of a small cell, which can cost more than on a wide face at this coverage. Only a metal atom that is added, bare or in a complex, may bond to spectators, and not if one of its ligands is their like. Any other bond to one counts as another species, and so as another step. Whether such a layer would form, or last at a process's temperature, isn't tested here.", "the_layer_alone_in_rev-vdW-DF2": {"copies_by_their_bonds": {"N to 1 Mo and 2 Si": 7, "N to 3 Si": 2}, "it_rebuilds_the_face": "It moves atoms of the slab by up to about 1.4 Å."}, "known_errors": ["Against 9 binding energies of H, O and small molecules on Ru, Rh and Ir, derived from measurements, the mean absolute error was 0.33 eV (29% of the mean size) in rev-vdW-DF2, 0.49 (43%) in r²SCAN+rVV10, 0.33 (29%) in optB88-vdW and 0.29 (25%) in RPBE. In rev-vdW-DF2, all of them were too strong. RPBE's error is mostly that of NH₃ and two alkanes, which it binds too weakly or not at all. In rev-vdW-DF2, 7 differences between them of over 0.2 eV (0.61 on average) were 25% off, and 100% had the right sign. So rev-vdW-DF2 missed our pass mark (0.2 eV and 25%, with differences under 50% off and 85% right in sign). Trends between faces are barely tested. No measured case had a halogen, a precursor or a large ligand, or was on Mo or a compound.", "That check is of clean faces. Among spectators only two values were checked, water's binding among O on Ru and CO's barrier to burning among O on Rh (with 0.44 of a layer, against the measured 0.5), and the mean absolute error was 0.18 eV (20% of the mean size) in rev-vdW-DF2, 0.33 (37%) in r²SCAN+rVV10, 0.18 (21%) in optB88-vdW and 0.27 (30%) in RPBE. These are too few for a pass.", "A lower arrangement may exist. A fragment that is no step's reactant has seldom had such a start.", "Of 161 random states and tops on covered faces, a search twice as long from another seed found one lower by over 0.1 eV for 29 (18%), by 1.12 eV at most, and only a higher one for 25. It found one for 1 of the 2 that had none.", "In 14 random cases with no spin in the narrower cells, VASP's r²SCAN+rVV10 gave the saddles' heights over their two ends within 0.008 eV of this program's on average (1.0% of their mean size), and 0.04 eV at worst."], "search": "The learned potential PET-MAD relaxed 68 starts, and then 32 changes to the lowest. Some were set aside, as it bonded to a spectator (7 starts); it broke up (6 starts). Another learned potential relaxed the lowest again. DFT relaxed 6 of the proposed structures. The given state is from one that was taken from the path of a step.", "reaction": "4 CH4(g) + NH3(g) → (CH3)3CN* + 5 H2(g)", "its_energy_eV": {"covered": {"rev-vdW-DF2": 1.88, "r²SCAN+rVV10": 2.0, "optB88-vdW": 1.72, "RPBE": 3.68, "range": "1.96 eV, 84% of their mean size (0.28 eV without RPBE)", "signs": "agree"}, "clean": {"rev-vdW-DF2": 1.7, "r²SCAN+rVV10": 2.05, "optB88-vdW": 1.59, "RPBE": 3.59}}, "rise_from_the_clean_face_eV": {"rev-vdW-DF2": 0.18, "r²SCAN+rVV10": -0.05, "optB88-vdW": 0.13, "RPBE": 0.09, "range": "0.23 eV, 204% of their mean size (0.23 eV without RPBE)", "signs": "differ"}, "in_rev-vdW-DF2": {"bonded": "N to 1 Mo and 2 Si", "bonded_on_the_clean_face": "N to 1 Mo and 2 Si", "bonds_to_the_slab_Å": {"N14–Si(s)": [1.8, 1.8], "N14–Mo(s)": [2.44]}, "own_bonds_Å": {"C1–C5": 1.54, "C5–C6": 1.53, "C5–C10": 1.53, "C5–N14": 1.52}, "bader_charge_e": -1.35, "bader_charges_e": {"C1": 0.03, "C5": 0.31, "C6": -0.01, "C10": 0.01, "N14": -1.77}, "work_function_eV": {"the_layer_alone": 5.13, "with_it": 4.41}, "wavenumbers_cm-1": "61 84 113 198 233 241 276 293 309 376 389 492 525 674 766 862 905 912 936 1012 1019 1148 1204 1225 1348 1358 1383 1423 1426 1429 1447 1455 1459 2933 2936 2942 3000 3004 3010 3013 3017 3022", "to_the_nearest_spectators_Å": ["H8–N(l) 2.49", "H9–N(l) 2.57", "H13–N(l) 2.59"], "structure_Å": "C1 0.00 0.00 3.15; H2 -0.74 -0.80 2.98; H3 1.01 -0.44 3.06; H4 -0.12 0.38 4.17; C5 -0.19 1.14 2.14; C6 -1.58 1.76 2.30; H7 -1.66 2.23 3.29; H8 -1.76 2.55 1.55; H9 -2.38 1.00 2.22; C10 0.87 2.22 2.36; H11 0.74 2.65 3.36; H12 0.77 3.04 1.63; H13 1.89 1.81 2.30; N14 -0.07 0.48 0.77; Mo(s) 0.10 1.34 -1.52; Si(s) 1.42 -0.21 0.02; Si(s) -1.49 -0.23 -0.08; N(l) -1.42 4.59 0.17; N(l) -3.18 -0.08 0.04; N(l) 2.94 0.69 0.21"}, "doubts": ["Some of these results are doubtful; see the notes after them."], "notes_on_the_results": {"doubts": ["(CH3)3CN*, with the layer, moves an atom of the slab by about 1.61 Å, so it doesn't simply lie on the face as that was cut.", "In rev-vdW-DF2 2 of 6 starts of (CH3)3CN* didn't stay as they were. The lowest of those moved an atom of the surface by 2.0 Å, 0.44 eV below the given state, which may be short-lived."]}, "run_times": ["a search for a fragment's layers with the learned potential PET-MAD (102 atoms): 1,936 s on 16 vCPUs (AMD EPYC).", "anneals by molecular dynamics, and relaxations with a learned potential, and not DFT (93 atoms): 38 s on one shared H100.", "relaxations with a learned potential, and not DFT, 2 runs (93 to 107 atoms): 1 to 2 s each on one shared H100.", "rev-vdW-DF2 relaxation of a slab in our DFT code, 11 runs (93 to 107 atoms): 61 to 378 s each on 16 vCPUs (AMD EPYC, Intel Xeon).", "rev-vdW-DF2 single point on a slab in our DFT code, with a search for lower electronic states, 4 runs (93 to 107 atoms): 23 to 388 s each on 16 vCPUs (AMD EPYC, Intel Xeon).", "a search for a fragment's poses with the learned potential PET-MAD (98 atoms): 935 s on 16 vCPUs (Intel Xeon).", "a search for a fragment's poses among spectators with the learned potential PET-MAD (107 atoms): 620 s on 16 vCPUs (Intel Xeon).", "r²SCAN+rVV10 single point on a slab in our DFT code, with a search for lower electronic states, 2 runs (93 to 107 atoms): 250 to 385 s each on 16 vCPUs (AMD EPYC, Intel Xeon).", "optB88-vdW single point on a slab in our DFT code, with a search for lower electronic states, 2 runs (93 to 107 atoms): 74 to 98 s each on 16 vCPUs (Intel Xeon).", "RPBE single point on a slab in our DFT code, with a search for lower electronic states, 2 runs (93 to 107 atoms): 40 to 85 s each on 16 vCPUs (AMD EPYC, Intel Xeon).", "rev-vdW-DF2 force constants of an adsorbate by finite differences in our DFT code, 3 runs (107 atoms): 451 to 840 s each on 16 vCPUs (Intel Xeon)."]}